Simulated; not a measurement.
{"formula": "PtF4", "space_group": "Cmce", "property": "spin–orbit splittings at the band edges", "method": {"name": "r²SCAN with spin–orbit coupling", "program": "dft", "known_error": "In our tests on 11 semiconductors with no atom heavier than tellurium, r²SCAN's split-off energies were typically 5% under the measured ones (in Carrier and Wei, arXiv:cond-mat/0403409), while its gaps are usually too narrow, and its spin splittings have had only one test against measurement (Sakano et al., arXiv:1205.3005)."}, "notes": ["The bands, and so the gap, were made self-consistent with spin–orbit coupling, with no atom moved.", "The crystal has an inversion, which with time reversal keeps every level twofold, so no band's spins are split.", "Coordinates of k are in the reciprocal axes of the conventional cell."], "caution": "The crystal's structure or ground state is in some doubt; see the notes after the results.", "structure": {"cell": {"a": 5.373, "b": 9.308, "c": 4.672}, "sites": [["Pt", "4a", 0, 0, 0], ["F", "8e", 0.25, 0.0928, 0.25], ["F", "8f", 0, 0.1535, 0.7279]], "relaxed_in": "r²SCAN+rVV10", "starting_structure": "a calculated one from the Alexandria database"}, "values": {"r²SCAN_gap_without_the_coupling_eV": 0.51, "r²SCAN_gap_with_the_coupling_eV": 0.56, "valence_top_at": "zone-boundary point k = (0, 1, 0)", "conduction_bottom_at": "Γ", "valence_spin_splitting_meV": 0, "valence_spin_splitting_coefficient_α_eV_Å": 0, "conduction_spin_splitting_meV": 0, "conduction_spin_splitting_coefficient_α_eV_Å": 0}, "ground_state": {"method": "r²SCAN+rVV10", "program": "dft", "energy_above_hull_meV_per_atom": 73, "magnetic_order": "none"}, "notes_on_the_results": {"notes": ["Without the coupling, neither edge is a threefold level that lies clear of the other bands, so no split-off energy is given.", "The remaining notes are on the crystal's structure and ground state.", "The crystal's relaxation began in space group P2_1/c with 10 atoms in the primitive cell, and ended within 0.03 Å of the higher symmetry of space group Cmce.", "The crystal lies 73 meV per atom above another structure of this formula, a measured one (COD 4030430) in space group Fdd2.", "In our tests on compounds of Rh, Ir, Pd, Pt or Au with oxygen or a halogen, so narrow a gap in r²SCAN+rVV10 was typically 45 to 65% narrower than HSE06's, which may itself be too wide."]}, "run_times": {"this_property": ["r²SCAN single point, 2 runs (10 atoms): 6 s (96 k-points) and 10 s (320 k-points) on 4 vCPUs (Intel Xeon).", "r²SCAN single point with band energies (10 atoms, 192 k-points, bands at 310 k-points): 6 s on 16 vCPUs (AMD EPYC).", "r²SCAN single point with band energies (10 atoms, 192 k-points, bands at 21 k-points): 9 s on 4 vCPUs (AMD EPYC).", "r²SCAN+SOC single point with band energies (10 atoms, 120 k-points, with a search for the band edges over many further k-points): 9 s on 16 vCPUs (AMD EPYC).", "Together these used 5.7 vCPU-minutes."]}}